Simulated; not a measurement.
{"step": "Ru(hfac)2(CO)2* → Ru(hfac)2(CO)* + CO*", "covered_by": "NH*, 6 in the cell, or 3.8 a nm²", "abbreviations": {"hfac": "hexafluoroacetylacetonate, C5HO2F6"}, "face": "Ru(0001)", "about": "Part of a network of reactions for the thermal atomic layer deposition of Ru on itself. The slab was cut from the crystal at rev-vdW-DF2's lattice (a = 2.711, c = 4.276 Å), and is 6.4 Å thick, with its lowest 50% of atoms held. In rev-vdW-DF2's tests of this slab with Cl, CO and an adatom, a finer k-mesh than the energies' moved an energy of adsorption by up to 0.01 eV (0.5%), a wider cell (where the site was the same) by 0.01 eV (0.6%), and more held layers by 0.07 eV (3.3%), where the percentages are of those energies' mean size.", "method": "Plane-wave PAW DFT in our DFT code. rev-vdW-DF2 made the structures and vibrations, from starts that learned potentials proposed, and r²SCAN+rVV10, optB88-vdW and RPBE are single points on those structures. optB88-vdW is close kin to rev-vdW-DF2, so their agreement shows little. RPBE has no dispersion, so it binds large fragments too weakly, to the slab and to each other. A star marks what is adsorbed. Energies are electronic, with no zero-point energy unless they say so. PET-MAD ran with D3 dispersion. The slab is Ru100, with its lowest 50 atoms held, in a cell of 1.59 nm² by 27.5 Å, with a dipole correction. Its k-mesh is 2×2 shifted for structures and 3×3 shifted for energies, which are extrapolated from a Gaussian smearing of 0.2 eV. Each energy had a search for lower electronic states. rev-vdW-DF2's also tested for a magnet, and the other methods have spin only where it found one. In a bond or a structure the slab's atoms are marked (s) and the layer's (l), and z is from the slab's highest atom under the layer alone. Atoms count as bonded within 1.22 times the sum of their covalent radii plus 0.1 Å, and hollows of different stacking aren't told apart. Wavenumbers are with the slab held still, so by the reduced mass the stretch of a bond to one of its atoms is too low, by up to about half where that atom is much the lighter. The layer is held still too, so the stretch of a heavy atom's bond to one of its light atoms can be several times too low. The layer's copies are spectators, and whatever the equation names is added to them. Every structure has that same count, which stay whole on the slab but are arranged anew, and its energy is taken against the layer alone, as its own search arranged it, which needn't be the lowest way. What is added can squeeze the spectators into the rest of a small cell, which can cost more than on a wide face at this coverage. Only a metal atom that is added, bare or in a complex, may bond to spectators, and not if one of its ligands is their like. Any other bond to one counts as another species, and so as another step. Whether such a layer would form, or last at a process's temperature, isn't tested here. Each reactant and product is at its lowest found, in a cell of its own with the whole layer. But Ru(hfac)2(CO)2* was sought by landing the free molecule, so a lower form may lie behind a barrier. A path may pass through such a form, and the values still count from the given one.", "the_layer_alone_in_rev-vdW-DF2": {"copies_by_their_bonds": {"N to 3 Ru": 6}}, "search": "The learned potential PET-MAD began 18 scans and 40 guesses with the bonds half made, tried tops in 64 further arrangements of the spectators, and refined the lowest. DFT tried 3 of its lowest paths, and a lower one may exist. Moves between sites, of the spectators too, are taken to be faster than the step.", "known_errors": ["Against 15 barriers of small molecules on Ru, Rh, Ir and NiAl, derived from measurements (three are those of functionals that match molecular beams, one of them RPBE), the mean absolute error was 0.41 eV (46% of the mean size) in rev-vdW-DF2, 0.50 (55%) in r²SCAN+rVV10, 0.35 (39%) in optB88-vdW and 0.16 (18%) in RPBE. On average rev-vdW-DF2 put the 7 from the gas 0.56 eV (77%) too low, the 5 splittings on the surface 0.29 eV (31%) too low and the 3 recombinations 0.28 eV (22%) too high. In rev-vdW-DF2, 29 differences between them of over 0.2 eV (0.87 on average) were 58% off, and 86% had the right sign. So rev-vdW-DF2 missed our pass mark (0.2 eV and 25%, with differences under 50% off and 85% right in sign). RPBE met it. Trends between faces are barely tested. No measured case had a halogen, a precursor or a large ligand, or was on Mo or a silicide.", "In all 26 whole reactions that were checked against tabulated enthalpies (of metal halides, carbonyls and RuO₄), all four methods put the way from the gaseous precursor to the film too far uphill, by a mean 1.6 to 1.9 eV a molecule (47% to 57% of the mean size). Their spread doesn't show this error, and how it's shared among the steps is unknown.", "That check is of clean faces. Among spectators only two values were checked, water's binding among O on Ru and CO's barrier to burning among O on Rh (with 0.44 of a layer, against the measured 0.5), and the mean absolute error was 0.18 eV (20% of the mean size) in rev-vdW-DF2, 0.33 (37%) in r²SCAN+rVV10, 0.18 (21%) in optB88-vdW and 0.27 (30%) in RPBE. These are too few for a pass.", "A lower arrangement may exist. A fragment that is no step's reactant has seldom had such a start.", "Of 161 random states and tops on covered faces, a search twice as long from another seed found one lower by over 0.1 eV for 29 (18%), by 1.12 eV at most, and only a higher one for 25. It found one for 1 of the 2 that had none.", "In 14 random cases with no spin in the narrower cells, VASP's r²SCAN+rVV10 gave the saddles' heights over their two ends within 0.008 eV of this program's on average (1.0% of their mean size), and 0.04 eV at worst."], "outcome": "The top is a saddle that was converged on DFT's forces, with a negative curvature along its mode. DFT relaxations from its two sides gave the structures before and after it. Those could stop at 0.05 eV/Å, so either may be a shelf and no true minimum.", "top_above_the_reactants_eV": {"covered": {"rev-vdW-DF2": 0.08, "r²SCAN+rVV10": -0.01, "optB88-vdW": 0.01, "RPBE": 0.03, "range": "0.09 eV, of values near zero (0.09 eV without RPBE)"}, "clean": {"rev-vdW-DF2": 0.33, "r²SCAN+rVV10": 0.48, "optB88-vdW": 0.38, "RPBE": -0.48}}, "top_above_the_free_molecule_eV": {"covered": {"rev-vdW-DF2": -2.76, "r²SCAN+rVV10": -3.68, "optB88-vdW": -2.9, "RPBE": 1.02, "range": "4.70 eV, 181% of their mean size (0.92 eV without RPBE)", "signs": "differ, but only by RPBE's"}, "clean": {"rev-vdW-DF2": -3.02, "r²SCAN+rVV10": -3.97, "optB88-vdW": -3.1, "RPBE": 0.56}}, "rise_of_the_top_from_the_clean_face_eV": {"rev-vdW-DF2": 0.25, "r²SCAN+rVV10": 0.3, "optB88-vdW": 0.2, "RPBE": 0.47, "range": "0.27 eV, 89% of their mean size (0.10 eV without RPBE)", "signs": "agree"}, "rates": {"about": "By transition-state theory, at kT/h over the highest in free energy of the top and the two sides, with no tunnelling, diffusion or count of equivalent paths. Where two fragments meet, a constant is per site, and is to be multiplied by both coverages. The adsorbate's atoms vibrate harmonically on a rigid slab, with imaginary modes and those under 50 cm⁻¹ raised to that, which understates the entropy of what is loosely bound. They leave out the layer's own vibrations and the entropy of its arrangements. The products apart have no energy here, so no rise to them is counted.", "°C": [200, 300, 400], "forward": {"rev-vdW-DF2_zero_point_change_to_the_top_eV": 0.0, "rev-vdW-DF2_prefactor_over_the_top_at_300_°C_per_s": "6.7e+12", "log10_rate_constant_per_s": {"rev-vdW-DF2": [12.0, 12.2, 12.3], "r²SCAN+rVV10": [12.9, 12.9, 12.9], "optB88-vdW": [12.7, 12.7, 12.8], "RPBE": [12.5, 12.6, 12.6], "range": [0.9, 0.7, 0.6], "range_without_RPBE": [0.9, 0.7, 0.6]}}, "from_the_gas": {"about": "Of an ideal gas that is trapped at every collision, and then either leaves or takes this step, on 15 sites a nm². It assumes a free way to where the path begins, which may be a ready hole in the layer, so the real chance may be orders of magnitude lower.", "collisions_per_site_and_s_at_10_Pa": [3400.0, 3100.0, 2800.0], "log10_chance_per_collision_if_the_way_in_is_free": {"rev-vdW-DF2": [0.0, 0.0, 0.0], "r²SCAN+rVV10": [0.0, 0.0, 0.0], "optB88-vdW": [0.0, 0.0, 0.0], "RPBE": [-18.7, -16.8, -15.5], "range": [18.7, 16.8, 15.5], "range_without_RPBE": [0.0, 0.0, 0.0]}}}, "in_rev-vdW-DF2": {"apart": {"Ru(hfac)2(CO)2*": "Ru to 2 Ru; C to 3 Ru; O to 1 Ru (×3); C to 1 Ru (×3)"}, "along_the_path": {"before": {"eV_against_the_top_on_the_structures_mesh": -0.01, "parting_Ru1–C2_Å": 2.22, "bonded": "Ru to 1 Ru; C to 2 Ru; O to 1 Ru (×3); C to 1 Ru (×3)"}, "top": {"eV_against_the_top_on_the_structures_mesh": 0.0, "parting_Ru1–C2_Å": 2.41, "bonded": "Ru to 2 Ru; C to 2 Ru; O to 1 Ru (×2); C to 1 Ru (×3)"}, "after": {"eV_against_the_top_on_the_structures_mesh": -0.57, "parting_Ru1–C2_Å": 3.22, "bonded": "Ru to 2 Ru; C to 3 Ru; O to 1 Ru (×2); C to 1 Ru (×3)"}}, "at_the_top": {"bonds_to_the_slab_Å": {"Ru1–Ru(s)": [2.94, 3.12], "C2–Ru(s)": [1.9, 2.39], "O20–Ru(s)": [2.09], "C21–Ru(s)": [2.22], "C22–Ru(s)": [2.27], "C24–Ru(s)": [2.2], "O25–Ru(s)": [2.15]}, "own_bonds_Å": {"Ru1–C2": 2.41, "C2–O3": 1.21, "Ru1–C4": 1.84, "C4–O5": 1.16, "Ru1–O6": 2.06, "O6–C7": 1.27, "C7–C8": 1.4, "C8–C10": 1.4, "Ru1–O11": 2.05, "C10–O11": 1.27, "C10–C12": 1.54, "C12–F13": 1.35, "C12–F14": 1.35, "C12–F15": 1.35, "C7–C16": 1.54, "C16–F17": 1.34, "C16–F18": 1.35, "C16–F19": 1.37, "Ru1–O20": 2.11, "O20–C21": 1.41, "C21–C22": 1.47, "C22–C24": 1.45, "Ru1–O25": 2.15, "C24–O25": 1.39, "C24–C26": 1.52, "C26–F27": 1.35, "C26–F28": 1.39, "C26–F29": 1.35, "C21–C30": 1.53, "C30–F31": 1.35, "C30–F32": 1.37, "C30–F33": 1.36}, "bader_charge_e": -1.72, "bader_charges_e": {"Ru1": 1.17, "C2": 0.63, "O3": -1.11, "C4": 0.94, "O5": -1.11, "O6": -1.05, "C7": 0.81, "C8": -0.01, "C10": 0.81, "O11": -1.04, "C12": 1.77, "F13": -0.61, "F14": -0.62, "F15": -0.63, "C16": 1.74, "F17": -0.63, "F18": -0.62, "F19": -0.62, "O20": -1.0, "C21": 0.39, "C22": -0.1, "C24": 0.46, "O25": -1.03, "C26": 1.69, "F27": -0.62, "F28": -0.64, "F29": -0.64, "C30": 1.71, "F31": -0.62, "F32": -0.65, "F33": -0.64}, "work_function_eV": {"the_layer_alone": 4.18, "with_it": 4.78}, "wavenumbers_cm-1": "54i 23 25 26 35 40 50 54 64 67 74 77 81 94 107 109 114 120 121 145 156 170 171 188 210 217 225 235 251 253 258 272 277 282 324 336 348 360 365 383 398 421 455 461 469 484 491 498 503 508 511 513 517 543 555 571 577 581 584 617 644 666 677 692 718 727 741 756 776 795 802 857 933 942 947 999 1032 1035 1065 1076 1086 1093 1128 1135 1139 1157 1162 1197 1207 1238 1280 1390 1461 1525 1571 1645 1968 3082 3153", "to_the_nearest_spectators_Å": ["F19–H(l) 2.22", "F29–H(l) 2.52", "F33–H(l) 2.56"], "structure_Å": "Ru1 0.00 0.00 2.63; C2 -1.82 1.19 1.59; O3 -2.77 1.46 2.27; C4 -1.54 -0.69 3.37; O5 -2.44 -1.21 3.89; O6 -0.09 1.90 3.42; C7 0.30 2.19 4.59; C8 0.86 1.36 5.57; H9 1.09 1.79 6.54; C10 1.18 0.02 5.34; O11 1.03 -0.66 4.28; C12 1.81 -0.80 6.48; F13 0.86 -1.60 7.02; F14 2.81 -1.58 6.03; F15 2.30 -0.02 7.47; C16 0.19 3.70 4.89; F17 -0.91 4.23 4.33; F18 0.17 3.97 6.21; F19 1.27 4.35 4.36; O20 0.36 -1.90 1.77; C21 1.55 -2.65 1.93; C22 2.78 -1.87 2.05; H23 3.61 -2.41 2.52; C24 2.96 -0.43 2.03; O25 1.97 0.54 1.96; C26 4.10 0.10 2.88; F27 3.68 0.50 4.11; F28 4.68 1.23 2.33; F29 5.10 -0.79 3.09; C30 1.35 -3.75 2.97; F31 0.96 -3.30 4.18; F32 0.38 -4.65 2.60; F33 2.50 -4.46 3.17; Ru(s) 0.54 -1.21 -0.19; Ru(s) -0.74 1.16 0.03; Ru(s) -3.47 1.17 -0.14; Ru(s) 1.93 -3.47 -0.10; Ru(s) 3.37 -1.14 -0.02; Ru(s) 1.95 1.12 -0.10; H(l) 1.85 4.22 2.22; H(l) 7.40 -0.39 2.11; H(l) 4.79 -5.04 2.20"}}, "notes": ["Where a top lies below the reactants or the products, the barrier is only the rise to the higher of those.", "In RPBE the reactant lies above the free molecule at this structure, so barriers and rates from that state mean little there."], "doubts": ["The barrier to getting through the layer from the gas has no estimate here, and may be what limits this step."], "run_times": ["a search for a fragment's layers with the learned potential PET-MAD (162 atoms): 2,599 s on 16 vCPUs (AMD EPYC).", "anneals by molecular dynamics, and relaxations with a learned potential, and not DFT (112 atoms): 93 s on one shared H100.", "relaxations with a learned potential, and not DFT (112 atoms): 1 s on one shared H100.", "rev-vdW-DF2 relaxation of a slab in our DFT code, 4 runs (112 atoms): 84 to 139 s each on 16 vCPUs (AMD EPYC).", "rev-vdW-DF2 single point on a slab in our DFT code, with a search for lower electronic states, 3 runs (112 atoms): 53 to 820 s each on 16 vCPUs (AMD EPYC).", "a search for a fragment's poses with the learned potential PET-MAD (133 atoms): 2,227 s on 16 vCPUs (AMD EPYC).", "a search for a step's saddles with the learned potential PET-MAD, 2 runs (133 to 145 atoms): 1,889 to 2,827 s each on 16 vCPUs (AMD EPYC).", "a search for a fragment's poses among spectators with the learned potential PET-MAD (145 atoms): 1,910 s on 16 vCPUs (AMD EPYC).", "rev-vdW-DF2 search for a saddle and its ends in our DFT code, with the learned potential PET-MAD choosing the steps (145 atoms): 4,488 s on 16 vCPUs (Intel Xeon).", "r²SCAN+rVV10 single point on a slab in our DFT code, with a search for lower electronic states, 2 runs (112 to 145 atoms): 317 to 604 s each on 16 vCPUs (AMD EPYC).", "optB88-vdW single point on a slab in our DFT code, with a search for lower electronic states, 2 runs (112 to 145 atoms): 142 to 556 s each on 16 vCPUs (AMD EPYC, Intel Xeon).", "RPBE single point on a slab in our DFT code, with a search for lower electronic states, 2 runs (112 to 145 atoms): 80 to 187 s each on 16 vCPUs (AMD EPYC, Intel Xeon).", "a run of our DFT code that needed more memory (145 atoms): 598 s on 16 vCPUs (AMD EPYC).", "rev-vdW-DF2 single point on a slab in our DFT code, with a search for lower electronic states (145 atoms): 793 s on 32 vCPUs (AMD EPYC).", "rev-vdW-DF2 force constants of an adsorbate by finite differences in our DFT code, 6 runs (145 atoms): 1,476 to 2,407 s each on 16 vCPUs (AMD EPYC, Intel Xeon)."]}